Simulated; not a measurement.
{"formula": "Y5SeS5", "space_group": "C2/m", "property": "orbital make-up of the electronic states", "method": {"name": "r²SCAN, with Löwdin's projections of the states", "program": "our DFT code", "known_error": "In our tests on 61 crystals, our DFT code and VASP agreed within 0.05 eV on a centre and 1 point on a share nine times in ten, but another choice of orbitals often changes a share by 10 to 60% of itself, and typically moves a centre by 0.1 eV, or by 0.3 for an early metal's d and 0.7 for a metal's p."}, "notes": ["Our DFT code projects the states on free atoms' orbitals, made orthogonal by Löwdin's method, and our own script averages over energy, so counts and shares are approximate.", "A shell's centre is the mean energy of the middle 80% of its filled states, over all its element's atoms, and its marks are the means around their 10% and 90% points. Its count includes its share of the bonds, so a formally empty shell has one too.", "Energies are from the Fermi level, and states are counted down to −17 eV. A shell may have gaps between its marks, so its centre is a mean and needn't be a level. Weight in a distant band can pull a mark far out, and the centre too.", "Densities of states are of both spins, and are converged to about 5%, except beside narrow peaks and in dips. Those at the Fermi level are averaged over about 0.1 eV, so beside a steep edge they take in its tail.", "The rest of the states lies in shells that aren't named, such as most elements' outer s, or in no orbital, as between the atoms. Most metals' empty p shells aren't projected on, so their neighbours' counts and shares take in part of that weight.", "The d shell of Y is wide enough to take in part of the neighbours' states, so its weight in the filled states and at the Fermi level can be too high.", "These states are calculated without spin–orbit coupling, which would split Se 4p."], "structure": {"cell": {"a": 12.426, "b": 5.556, "c": 7.875, "beta": 108.24}, "sites": [["Y", "2a", 0, 0, 0], ["Y", "4i", 0.3322, 0, 0.6561], ["Y", "4i", 0.3378, 0, 0.1794], ["Se", "2b", 0, 0.5, 0], ["S", "2d", 0, 0.5, 0.5], ["S", "4i", 0.1666, 0, 0.3314], ["S", "4i", 0.1723, 0, 0.8413]], "relaxed_in": "r²SCAN", "starting_structure": "a calculated one from the Alexandria database"}, "values": {"filled_shells": {"Y 4d": {"electrons_per_atom": 2.0, "centre_eV": null, "lower_mark_eV": null, "upper_mark_eV": -0.4}, "Se 4p": {"electrons_per_atom": 4.5, "centre_eV": -5.41, "lower_mark_eV": -6.4, "upper_mark_eV": -4.2}, "S 3p": {"electrons_per_atom": 4.7, "centre_eV": -4.69, "lower_mark_eV": -5.9, "upper_mark_eV": -3.5}}, "states_at_the_fermi_level_per_eV_per_atom": 0.3, "mean_states_per_eV_per_atom_in_ranges_from_the_fermi_level": {"−1.5 to 0 eV": 0.18, "−0.3 to 0 eV": 0.3, "0 to 0.3 eV": 0.3, "0 to 1.5 eV": 0.48}, "shares_at_the_fermi_level_percent": {"Y 4d": 84, "S 3p": 8, "Se 4p": 2, "the rest": 6}, "states_at_the_fermi_level_per_eV_per_atom_of_its_element": {"Y 4d": 0.56, "Se 4p": 0.064, "S 3p": 0.054}}, "ground_state": {"method": "r²SCAN", "program": "our DFT code", "energy_above_hull_meV_per_atom": 33, "magnetic_order": "none"}, "notes_on_the_results": {"notes": ["Part of Y 4d lies far down, among the s bands, which pull its lower mark down to −12.0 eV, and can pull its centre too, which comes out at −4.52 eV, so neither is given as a value.", "Within 1.5 eV of the Fermi level the density of states, per eV and atom and averaged over about 0.1 eV, is highest (0.71) at the upper end of that range. Within 1.5 eV of the Fermi level it is lowest (0.009) at the lower end of that range."]}, "run_times": {"this_property": ["Our DFT code, r²SCAN single point with density of states (11 atoms, 245 k-points, 1,521-point k-mesh for the density of states): 41 s on 16 vCPUs (AMD EPYC)."]}}